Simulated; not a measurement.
{"formula": "Sr2ZnSbP", "space_group": "P2_1/m", "property": "self-trapping of a carrier as a small polaron", "of": {"carrier": "electron"}, "method": {"name": "r²SCAN+rVV10 supercell at one k-point, searched from several distortions in PBEsol, with the carrier's self-interaction avoided by taking its energy from an orbital of the distorted, neutral cell and its forces from a run with a twentieth of it", "program": "VASP 6.6.1, with our DFT code for the permittivities", "known_error": "In 34 cases in oxides and halides, of which only three were free holes, it agreed with measurement on whether a carrier traps itself."}, "notes": ["A starting distortion around a single atom was calculated for Sr and Zn, and for no other element.", "Only a few of the crystal's bonds and sites were distorted, so a trap elsewhere isn't ruled out.", "The values leave out spin–orbit coupling.", "The remaining notes are on the crystal's structure and ground state.", "Without spin–orbit coupling, a narrow gap in r²SCAN+rVV10 of a compound of Sb, Te, Hg or Tl can be too wide as well as too narrow."], "values": {"trapping_energy_eV": 0.0}, "structure": {"cell": {"a": 7.528, "b": 4.423, "c": 9.309, "beta": 106.76}, "sites": [["Sr", "2e", 0.1894, 0.25, 0.3951], ["Sr", "2e", 0.2263, 0.25, 0.9698], ["Zn", "2e", 0.5143, 0.25, 0.7379], ["Sb", "2e", 0.6901, 0.25, 0.3018], ["P", "2e", 0.8259, 0.25, 0.8234]], "relaxed_in": "r²SCAN+rVV10", "starting_structure": "a calculated one from the Alexandria database"}, "ground_state": {"method": "r²SCAN+rVV10", "program": "our DFT code", "energy_above_hull_meV_per_atom": 9, "magnetic_order": "none"}, "notes_on_the_results": {"notes": ["The supercell has 50 atoms, and its images lie 11.1 Å apart. In that cell, at one mean-value k-point, away from Γ, VASP relaxed four starting distortions with PBEsol, in which none bound the electron, and then the likeliest of them with r²SCAN+rVV10. In r²SCAN+rVV10, at that k-point, the undistorted cell's lowest empty orbital is 56% on Sr, 33% on Zn and 7% on Sb, counting only what lies within spheres about the atoms, which would miss much of it if it is s-like.", "No self-trapped electron was found. From the likeliest starting structure it spread too far to count as localised in both functionals, even when the forces that it exerts on the atoms were artificially increased. So the trapping energy is given as 0. A large polaron, wider than the cell, isn't ruled out."]}, "run_times": {"this_property": ["Our DFT code, r²SCAN single point, 2 runs (10 atoms): 16 s (36 k-points) and 20 s (140 k-points) on 4 vCPUs (AMD EPYC).", "Our DFT code, r²SCAN single point with band energies (10 atoms, 72 k-points, bands at 134 k-points): 14 s on 16 vCPUs (AMD EPYC).", "Our DFT code, r²SCAN single point with band energies, 2 runs (10 atoms, 72 k-points): 12 s (bands at 16 k-points) and 14 s (bands at 15 k-points) on 4 vCPUs (AMD EPYC).", "Our DFT code, r²SCAN DFPT Γ-point phonons, permittivity and Born charges with their ground state (10 atoms, 72 k-points, 216-point k-mesh for the density and further k-points of its own for the field's response): 2.6 min on 16 vCPUs (Intel Xeon)."]}}